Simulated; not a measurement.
{"formula": "RbTl2RhBr6", "space_group": "P2_1/c", "property": "relaxed structure and formation energy", "method": {"name": "r²SCAN+rVV10", "program": "our DFT code"}, "notes": ["The values with spin–orbit coupling rest on a further run, with no atom moved. All the others leave it out. In our tests on six compounds, our DFT code and VASP differed by 0.01 eV per atom on average in the coupling's effect on the formation energy.", "The hull is built from a list of measured and predicted phases of these elements, in the same method. Most of those were relaxed by a learned potential and then loosely by DFT, which in a few left the potential's cell as it was.", "In our tests the cohesive energies of 22 transition metals missed by 0.4 eV per atom on average, and a compound carries its elements' errors in proportion.", "Without spin–orbit coupling, which lowers free atoms of Tl, Pb, Bi and Po, the cohesive energy is too high.", "A label such as Br1 counts that element's sites, in the structure's order.", "The formation energy is relative to bcc Rb, hcp Tl, fcc Rh and solid Br₂.", "Our list of phases has no other structure of this formula, so none was compared.", "In our tests on compounds of Rh, Ir, Pd, Pt or Au with oxygen or a halogen, the gap in r²SCAN+rVV10 was typically 30 to 50% narrower than HSE06's, which may itself be too wide."], "structure": {"cell": {"a": 7.083, "b": 8.522, "c": 12.167, "beta": 119.8}, "sites": [["Rb", "2a", 0, 0, 0], ["Tl", "4e", 0.2001, 0.0787, 0.7498], ["Rh", "2d", 0.5, 0, 0.5], ["Br", "4e", 0.1724, 0.1454, 0.4709], ["Br", "4e", 0.2833, 0.7474, 0.9145], ["Br", "4e", 0.4208, 0.0793, 0.284]], "relaxed_in": "r²SCAN+rVV10", "before_relaxation": {"source": "a calculated one from the Alexandria database", "space_group": "P2_1/c", "cell": {"a": 7.458, "b": 8.615, "c": 12.926, "beta": 121.92}, "sites": [["Rb", "2a", 0, 0, 0], ["Tl", "4e", 0.2079, 0.0549, 0.7346], ["Rh", "2d", 0.5, 0, 0.5], ["Br", "4e", 0.1947, 0.1527, 0.4791], ["Br", "4e", 0.2625, 0.7354, 0.908], ["Br", "4e", 0.4083, 0.0882, 0.2917]]}}, "values": {"formation_energy_eV_per_atom": -0.97, "energy_above_hull_meV_per_atom": 50, "cohesive_energy_eV_per_atom": 3.0, "band_gap_eV": 1.6, "gap_is_direct": true, "least_direct_gap_eV": 1.6, "density_g_per_cm3": 5.61, "volume_Å3_per_atom": 31.86, "magnetic_order": "none", "formation_energy_with_spin_orbit_eV_per_atom": -0.935, "band_gap_with_spin_orbit_eV": 1.53, "least_direct_gap_with_spin_orbit_eV": 1.56, "dimensions_of_bonding": 3, "is_polar": false, "nearest_neighbours_Å": {"Rh–Br": 2.49, "Tl–Br": 3.21, "Rb–Br": 3.32}, "neighbours": {"Rb": "6 Br (2 at 3.32, 2 at 3.34 and 2 at 3.44 Å) and 2 Tl at 4.00 Å [RbBr₆ octahedron, angles 75 to 105°]", "Tl": "7 Br at 3.21 to 3.65 Å and 1 Rb at 4.00 Å [1 more Br at 4.17 Å]", "Rh": "6 Br (2 at 2.49, 2 at 2.50 and 2 at 2.51 Å) [RhBr₆ octahedron]", "Br1": "1 Rh at 2.50 Å, 3 Tl (1 at 3.28, 1 at 3.35 and 1 at 3.65 Å) and 1 Rb at 3.34 Å", "Br2": "1 Rh at 2.51 Å, 2 Tl at 3.31 and 3.34 Å and 1 Rb at 3.44 Å", "Br3": "1 Rh at 2.49 Å, 2 Tl at 3.21 and 3.23 Å and 1 Rb at 3.32 Å"}, "lowest_mixture_of_other_formulas": [{"formula": "Rb3Rh2Br9", "space_group": "P6_3/mmc", "share_of_atoms": 0.467, "formation_energy_eV_per_atom": -1.204, "structure_is_by_analogy": true}, {"formula": "TlBr", "space_group": "Pm-3m", "share_of_atoms": 0.3, "formation_energy_eV_per_atom": -0.954, "structure_is_from": "the Materials Project"}, {"formula": "Tl3Rh2Br9", "space_group": "P6_3/mmc", "share_of_atoms": 0.233, "formation_energy_eV_per_atom": -0.737, "structure_is_by_analogy": true}], "energy_above_that_mixture_meV_per_atom": 50}, "notes_on_the_results": {"notes": ["DFT reaches this structure both by itself and after a learned potential has taken the relaxation's first steps. No distortion of lower symmetry was looked for, except any that an order of spins or orbitals brings, so the crystal may be unstable against one.", "Through its 7 Br, Tl shares edges with 3 Tl and 3 Rh, and corners with 4 Tl and 1 Rh. Through its 6 Br, Rh shares edges with 6 Tl, and corners with 2 Tl. That count leaves out Rb.", "No moments survive from a start with parallel spins.", "The band gap is direct, at Γ. The valence bands are as high at a point near k = (0.5, 0.17, 0), to within 0.01 eV. Here k is in the reciprocal axes of the conventional cell."], "on_the_method": {"known_error": "On compounds with a large volume per atom in our tests, it missed measured formation enthalpies by 0.06 eV per atom and volumes by 1.7% on average. Its competing phases and elements may have used any of our builds. Put on one zero, their energies agreed within 0.13 meV per atom in nine of ten, but about one magnetic run in fifty ended in another state."}}, "run_times": {"relaxation_and_ground_state": ["The learned potential PET-MAD, first guess at the structure, which DFT may not use (20 atoms): 9 s on 4 vCPUs (Intel Xeon).", "Our DFT code, r²SCAN+rVV10 single point, 3 runs (20 atoms): from 15 s (16 k-points, spin-polarised) to 23 s (72 k-points) on 16 vCPUs (Intel Xeon), summing to 56 s.", "Our DFT code, r²SCAN+rVV10 single point (20 atoms, 12 k-points): 12 s on 4 vCPUs (Intel Xeon).", "Our DFT code, r²SCAN+rVV10 relaxation, 3 runs (20 atoms): from 6 s (12 k-points, 2 steps) to 23 s (16 k-points, 7 steps) on 16 vCPUs, summing to 37 s.", "Our DFT code, r²SCAN+rVV10 single point with band energies, 2 runs (20 atoms, 16 k-points): 15 s (bands at 34 k-points) and 27 s (bands at 69 k-points) on 16 vCPUs (Intel Xeon).", "Our DFT code, r²SCAN+rVV10+SOC single point with band energies (20 atoms, 12 k-points, bands at 14 k-points): 34 s on 16 vCPUs (Intel Xeon).", "Together these used 46 vCPU-minutes."]}}